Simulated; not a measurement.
{"formula": "N2H9InP2O8", "space_group": "Fdd2", "property": "vacancy", "of": {"defect": "In vacancy", "charge": 0}, "method": {"name": "r²SCAN supercell, relaxed in a fixed cell", "program": "dft", "known_error": "In 25 pure metals the vacancy's energy was 0.3 eV from the measured one on average and up to 1.1 eV off, and five vacancies other than O's in compounds with a gap were 0.2 to 1.1 eV too low; no alloy or metallic compound was checked, and of magnetic compounds only two oxides, whose O vacancies were 0.3 and 0.9 eV too high."}, "notes": ["Only the neutral defect was calculated, though in a crystal with a gap a charged one may cost less.", "The remaining notes are on the crystal's structure and ground state.", "The gap in r²SCAN is typically 20 to 30% too narrow, by our tests."], "values": {"formation_energy_with_its_atom_put_in_its_element_eV": null, "element_as": null, "change_of_net_moment_muB": null}, "structure": {"cell": {"a": 9.055, "b": 17.662, "c": 9.842}, "sites": [["N", "16b", 0.0759, 0.101, 0], ["H", "8a", 0, 0, 0.7196], ["H", "16b", 0.0233, 0.3743, 0.5242], ["H", "16b", 0.0739, 0.0763, 0.905], ["H", "16b", 0.1606, 0.1395, -0.0059], ["H", "16b", 0.1474, 0.3107, 0.3232], ["In", "8a", 0, 0, 0.3567], ["P", "16b", 0.0339, 0.2989, 0.8758], ["O", "16b", 0.019, 0.1218, 0.3393], ["O", "16b", 0.0775, 0.2522, 0.751], ["O", "16b", 0.0806, 0.0538, 0.7248], ["O", "16b", 0.0905, 0.247, 0.4444]], "relaxed_in": "r²SCAN", "starting_structure": "a calculated one from the Materials Project"}, "ground_state": {"method": "r²SCAN", "program": "dft", "energy_above_hull_meV_per_atom": 0, "magnetic_order": "none"}, "notes_on_the_results": {"notes": ["Its energy isn't settled. Of the 64 atoms over 5.1 Å away, it moves 3 by more than the 0.5 Å that is allowed. The largest such move is H's 0.63 Å, so the supercell may be too small for it, or the crystal unstable. In a supercell of 132 atoms that repeats every 9.8 Å, the calculation gave 10.28 eV for the vacancy, against tetragonal In (space group I4/mmm). The vacancy is set against the supercell relaxed without it, which lies 0.14 eV under the undistorted crystal. The cell's net moment changed by 1.00 μB. A lone vacancy's energy in this crystal may be very different, so nothing here counts as a value. A learned potential (PET-OMat) gave DFT its first guess. Seven further starting structures for DFT had a new bond between two of the vacancy's anions, or one anion moved into the empty site. Those gave no clearly lower form."]}, "run_times": {"this_property": ["The learned potential PET-OMat, relaxations of a supercell with a vacancy (131 atoms, 1 defect position): 7.4 min on 16 vCPUs (Intel Xeon).", "r²SCAN relaxation in a fixed cell, 21 runs (9 k-points): from 54 s (131 atoms, spin-polarised, 6 steps) to 5.2 min (131 atoms, spin-polarised, 15 steps) on 16 vCPUs, summing to 43 min.", "r²SCAN single point, 29 runs: from 34 s to 74 s (both of those: 131 atoms, 9 k-points, spin-polarised) on 16 vCPUs, summing to 25 min.", "r²SCAN single point, 2 runs (44 atoms): 17 s (3×3×3 k-mesh) and 39 s (36 k-points) on 4 vCPUs.", "Together these used 20 vCPU-hours.", "Its runs, timed or not, include those on the perfect crystal, but not any shared ones behind its element's energy."]}}